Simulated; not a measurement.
{"formula": "Li2Ti6O13", "space_group": "C2/m", "property": "infrared spectrum", "method": {"name": "r²SCAN, from the harmonic vibrations at Γ and the Born charges", "program": "dft", "known_error": "In our tests of r²SCAN on 200 measured infrared and Raman lines of 41 crystals, half of the frequencies were within 1.6% and nine in ten within 7%, soft ones worst, but no intensity was compared with a measurement."}, "notes": ["By symmetry, the optical modes are 20Ag + 10Bg, seen in Raman spectra alone; and 10Au + 20Bu, seen in infrared spectra alone.", "Only a few kinds of bond are examined in naming a mode's motion, so it may also stretch others.", "The lines are at their harmonic, transverse frequencies. Stability away from Γ wasn't calculated. Intensities are areas, averaged over directions and for a mole of the formula as it's written. A relative one has the largest as 100, and is null where symmetry forbids the line. Brackets give the direction of the field that is absorbed. Only the main shares of the kinetic energy are given.", "The remaining notes are on the crystal's structure and ground state.", "In a wide-gap oxide of Ti, V, Nb, Ta, Mo or W, the gap in r²SCAN is typically 0 to 15% below the measured edge of absorption, by our tests."], "values": {"infrared_active_lines": 30, "strongest_line_cm-1": 429, "its_intensity_km_per_mol": 8628, "total_intensity_km_per_mol": 37375, "highest_polar_longitudinal_frequency_cm-1": 970, "lines": [{"frequency_cm-1": 109, "symmetry": "Au (∥ b)", "relative_intensity": 4, "raman_active": false, "kinetic_energy": "Ti 60%, Li 22%, O 18%"}, {"frequency_cm-1": 114, "symmetry": "Ag", "relative_intensity": null, "raman_active": true, "kinetic_energy": "Ti 64%, O 32%"}, {"frequency_cm-1": 114, "symmetry": "Bg", "relative_intensity": null, "raman_active": true, "kinetic_energy": "Ti 71%, Li 17%"}, {"frequency_cm-1": 117, "symmetry": "Bu (⊥ b)", "relative_intensity": 5, "raman_active": false, "kinetic_energy": "O 60%, Ti 27%"}, {"frequency_cm-1": 117, "symmetry": "Au (∥ b)", "relative_intensity": 0, "raman_active": false, "kinetic_energy": "Li 65%, Ti 18%, O 17%"}, {"frequency_cm-1": 124, "symmetry": "Bg", "relative_intensity": null, "raman_active": true, "kinetic_energy": "Li 74%, Ti 17%"}, {"frequency_cm-1": 171, "symmetry": "Bg", "relative_intensity": null, "raman_active": true, "kinetic_energy": "Ti 83%, O 15%"}, {"frequency_cm-1": 174, "symmetry": "Ag", "relative_intensity": null, "raman_active": true, "kinetic_energy": "Ti 56%, O 41%"}, {"frequency_cm-1": 177, "symmetry": "Au (∥ b)", "relative_intensity": 3, "raman_active": false, "kinetic_energy": "Ti 67%, O 33%"}, {"frequency_cm-1": 178, "symmetry": "Bu (⊥ b)", "relative_intensity": 12, "raman_active": false, "kinetic_energy": "Ti 62%, O 27%"}, {"frequency_cm-1": 186, "symmetry": "Bg", "relative_intensity": null, "raman_active": true, "kinetic_energy": "Ti 68%, O 31%"}, {"frequency_cm-1": 202, "symmetry": "Au (∥ b)", "relative_intensity": 0, "raman_active": false, "kinetic_energy": "O 72%, Ti 27%"}, {"frequency_cm-1": 208, "symmetry": "Bg", "relative_intensity": null, "raman_active": true, "kinetic_energy": "O 91%"}, {"frequency_cm-1": 211, "symmetry": "Ag", "relative_intensity": null, "raman_active": true, "kinetic_energy": "Ti 47%, O 32%, Li 21%"}, {"frequency_cm-1": 228, "symmetry": "Ag", "relative_intensity": null, "raman_active": true, "kinetic_energy": "Ti 65%, O 29%"}, {"frequency_cm-1": 231, "symmetry": "Bu (⊥ b)", "relative_intensity": 58, "raman_active": false, "kinetic_energy": "O 55%, Ti 45%"}, {"frequency_cm-1": 234, "symmetry": "Au (∥ b)", "relative_intensity": 2, "raman_active": false, "kinetic_energy": "O 87%"}, {"frequency_cm-1": 259, "symmetry": "Bg", "relative_intensity": null, "raman_active": true, "kinetic_energy": "O 71%, Ti 29%"}, {"frequency_cm-1": 263, "symmetry": "Au (∥ b)", "relative_intensity": 12, "raman_active": false, "kinetic_energy": "O 83%, Ti 15%"}, {"frequency_cm-1": 266, "symmetry": "Bu (⊥ b)", "relative_intensity": 13, "raman_active": false, "kinetic_energy": "Ti 48%, O 41%"}, {"frequency_cm-1": 281, "symmetry": "Bu (⊥ b)", "relative_intensity": 10, "raman_active": false, "kinetic_energy": "O 85%"}, {"frequency_cm-1": 281, "symmetry": "Ag", "relative_intensity": null, "raman_active": true, "kinetic_energy": "O 66%, Ti 28%"}, {"frequency_cm-1": 282, "symmetry": "Bg", "relative_intensity": null, "raman_active": true, "kinetic_energy": "O 85%"}, {"frequency_cm-1": 284, "symmetry": "Au (∥ b)", "relative_intensity": 23, "raman_active": false, "kinetic_energy": "O 70%, Ti 24%"}, {"frequency_cm-1": 296, "symmetry": "Ag", "relative_intensity": null, "raman_active": true, "kinetic_energy": "O 64%, Ti 33%"}, {"frequency_cm-1": 306, "symmetry": "Bu (⊥ b)", "relative_intensity": 10, "raman_active": false, "kinetic_energy": "Ti 61%, O 37%"}, {"frequency_cm-1": 313, "symmetry": "Bu (⊥ b)", "relative_intensity": 5, "raman_active": false, "kinetic_energy": "O 59%, Ti 34%"}, {"frequency_cm-1": 315, "symmetry": "Ag", "relative_intensity": null, "raman_active": true, "kinetic_energy": "Li 35%, O 33%, Ti 32%"}, {"frequency_cm-1": 337, "symmetry": "Bu (⊥ b)", "relative_intensity": 3, "raman_active": false, "kinetic_energy": "O 67%, Li 19%"}, {"frequency_cm-1": 347, "symmetry": "Ag", "relative_intensity": null, "raman_active": true, "kinetic_energy": "O 68%, Ti 29%", "motion": "stretches Ti–O"}, {"frequency_cm-1": 359, "symmetry": "Bu (⊥ b)", "relative_intensity": 2, "raman_active": false, "kinetic_energy": "O 58%, Li 30%"}, {"frequency_cm-1": 363, "symmetry": "Ag", "relative_intensity": null, "raman_active": true, "kinetic_energy": "O 65%, Ti 25%"}, {"frequency_cm-1": 382, "symmetry": "Ag", "relative_intensity": null, "raman_active": true, "kinetic_energy": "O 78%"}, {"frequency_cm-1": 386, "symmetry": "Bu (⊥ b)", "relative_intensity": 13, "raman_active": false, "kinetic_energy": "O 73%, Ti 26%"}, {"frequency_cm-1": 404, "symmetry": "Ag", "relative_intensity": null, "raman_active": true, "kinetic_energy": "O 91%"}, {"frequency_cm-1": 415, "symmetry": "Ag", "relative_intensity": null, "raman_active": true, "kinetic_energy": "O 52%, Ti 46%"}, {"frequency_cm-1": 429, "symmetry": "Au (∥ b)", "relative_intensity": 100, "raman_active": false, "kinetic_energy": "O 87%", "motion": "stretches Ti–O"}, {"frequency_cm-1": 430, "symmetry": "Bu (⊥ b)", "relative_intensity": 27, "raman_active": false, "kinetic_energy": "O 83%", "motion": "stretches Ti–O"}, {"frequency_cm-1": 445, "symmetry": "Bg", "relative_intensity": null, "raman_active": true, "kinetic_energy": "O 90%", "motion": "stretches Ti–O"}, {"frequency_cm-1": 457, "symmetry": "Ag", "relative_intensity": null, "raman_active": true, "kinetic_energy": "O 85%"}, {"frequency_cm-1": 464, "symmetry": "Bu (⊥ b)", "relative_intensity": 2, "raman_active": false, "kinetic_energy": "O 97%"}, {"frequency_cm-1": 476, "symmetry": "Bu (⊥ b)", "relative_intensity": 12, "raman_active": false, "kinetic_energy": "O 67%, Ti 22%"}, {"frequency_cm-1": 481, "symmetry": "Ag", "relative_intensity": null, "raman_active": true, "kinetic_energy": "O 70%, Li 21%"}, {"frequency_cm-1": 484, "symmetry": "Au (∥ b)", "relative_intensity": 0, "raman_active": false, "kinetic_energy": "O 95%", "motion": "stretches Ti–O"}, {"frequency_cm-1": 512, "symmetry": "Bu (⊥ b)", "relative_intensity": 18, "raman_active": false, "kinetic_energy": "O 86%"}, {"frequency_cm-1": 521, "symmetry": "Ag", "relative_intensity": null, "raman_active": true, "kinetic_energy": "O 63%, Ti 36%"}, {"frequency_cm-1": 551, "symmetry": "Bu (⊥ b)", "relative_intensity": 0, "raman_active": false, "kinetic_energy": "O 60%, Li 23%, Ti 17%", "motion": "stretches Ti–O and Li–O"}, {"frequency_cm-1": 568, "symmetry": "Bu (⊥ b)", "relative_intensity": 19, "raman_active": false, "kinetic_energy": "O 36%, Li 32%, Ti 32%", "motion": "stretches Ti–O"}, {"frequency_cm-1": 583, "symmetry": "Bg", "relative_intensity": null, "raman_active": true, "kinetic_energy": "O 97%", "motion": "stretches Ti–O"}, {"frequency_cm-1": 599, "symmetry": "Ag", "relative_intensity": null, "raman_active": true, "kinetic_energy": "Li 62%, O 28%", "motion": "stretches Li–O"}, {"frequency_cm-1": 624, "symmetry": "Ag", "relative_intensity": null, "raman_active": true, "kinetic_energy": "O 64%, Ti 28%", "motion": "stretches Ti–O"}, {"frequency_cm-1": 638, "symmetry": "Au (∥ b)", "relative_intensity": 0, "raman_active": false, "kinetic_energy": "O 98%", "motion": "stretches Ti–O"}, {"frequency_cm-1": 658, "symmetry": "Bg", "relative_intensity": null, "raman_active": true, "kinetic_energy": "O 98%", "motion": "stretches Ti–O"}, {"frequency_cm-1": 674, "symmetry": "Bu (⊥ b)", "relative_intensity": 47, "raman_active": false, "kinetic_energy": "O 83%", "motion": "stretches Ti–O"}, {"frequency_cm-1": 684, "symmetry": "Ag", "relative_intensity": null, "raman_active": true, "kinetic_energy": "O 68%, Ti 32%", "motion": "stretches Ti–O"}, {"frequency_cm-1": 735, "symmetry": "Bu (⊥ b)", "relative_intensity": 22, "raman_active": false, "kinetic_energy": "O 71%, Ti 20%", "motion": "stretches Ti–O and Li–O"}, {"frequency_cm-1": 768, "symmetry": "Bu (⊥ b)", "relative_intensity": 5, "raman_active": false, "kinetic_energy": "O 89%", "motion": "stretches Ti–O"}, {"frequency_cm-1": 773, "symmetry": "Ag", "relative_intensity": null, "raman_active": true, "kinetic_energy": "O 91%", "motion": "stretches Ti–O"}, {"frequency_cm-1": 854, "symmetry": "Ag", "relative_intensity": null, "raman_active": true, "kinetic_energy": "O 80%, Ti 19%", "motion": "stretches Ti–O"}, {"frequency_cm-1": 934, "symmetry": "Bu (⊥ b)", "relative_intensity": 5, "raman_active": false, "kinetic_energy": "O 84%, Ti 15%", "motion": "stretches Ti–O"}]}, "structure": {"cell": {"a": 15.377, "b": 3.743, "c": 9.163, "beta": 99.5}, "sites": [["Li", "4i", 0.049, 0, 0.7527], ["Ti", "4i", 0.115, 0, 0.0939], ["Ti", "4i", 0.167, 0, 0.4354], ["Ti", "4i", 0.2295, 0, 0.7711], ["O", "2a", 0, 0, 0], ["O", "4i", 0.0736, 0, 0.2879], ["O", "4i", 0.1292, 0, 0.6129], ["O", "4i", 0.1584, 0, 0.9049], ["O", "4i", 0.2389, 0, 0.2432], ["O", "4i", 0.2958, 0, 0.5725], ["O", "4i", 0.3531, 0, 0.8878]], "relaxed_in": "r²SCAN", "starting_structure": "a measured one from the Crystallography Open Database"}, "ground_state": {"method": "r²SCAN", "program": "dft", "energy_above_hull_meV_per_atom": 27, "magnetic_order": "none"}, "notes_on_the_results": {"notes": ["The Born charges, as means over directions and each element's atoms, are 1.15 for Li, 5.42 for Ti and −2.68 for O. A line's dipole needn't follow from the mean Born charges, since their principal values run from 0.75 to 1.68 for Li, from 2.58 to 6.93 for Ti and from −7.59 to −0.84 for O."]}, "run_times": {"this_property": ["r²SCAN DFPT Γ-point phonons, permittivity and Born charges with their ground state (21 atoms, 36 k-points, further k-points of its own for the field's response): 48 s on 16 vCPUs (AMD EPYC)."]}}